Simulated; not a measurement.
{"formula": "Ba2MgSi2O7", "space_group": "P-42_1m", "property": "surface energy and band edges", "of": {"face": "(1 0 0)", "termination": "O, with Ba at 1.16 Å beneath it as cut"}, "method": {"name": "r²SCAN on a slab, with HSE06 for the band edges that are marked so", "program": "dft", "known_error": "In our tests on ten faces, ionisation energies were on average 0.4 eV off in HSE06 and 0.8 in r²SCAN, and up to 1.1 and 1.7 too low (MgO), and seven faces' affinities 0.3 and 0.4 eV off on average, and up to 0.9 and 1.2; the surface energy is untested."}, "notes": ["The band edges are the crystal's own, and leave out the face's states in the gap.", "The cut isn't flat, but goes round some atoms.", "The cut breaks 13.5 Ba–O (2.66 to 2.72 Å) and 4.5 Mg–O (1.97 Å) bonds per nm², for the two new faces together.", "The slab is bare and stoichiometric. A learned potential (PET-OMat) chose its cut and starting positions, from which r²SCAN relaxed it, with its middle held. A reconstruction may have been missed.", "The remaining notes are on the crystal's structure and ground state.", "The gap in r²SCAN is typically 20 to 30% too narrow, by our tests."], "structure": {"cell": {"a": 8.214, "c": 5.424}, "sites": [["Ba", "4e", 0.1648, 0.6648, 0.4899], ["Mg", "2a", 0, 0, 0], ["Si", "4e", 0.3629, 0.8629, 0.0448], ["O", "2c", 0, 0.5, 0.8616], ["O", "4e", 0.3593, 0.8593, 0.7487], ["O", "8f", 0.0778, 0.1944, 0.8226]], "relaxed_in": "r²SCAN", "starting_structure": "a calculated one from the Materials Project", "slab": {"atoms": 72, "thickness_A": 24.6, "surface_cell": {"a": 5.42, "b": 8.21, "gamma": 90.0}}}, "values": {"surface_energy_J_per_m2": 1.2, "ionisation_energy_eV": 6.72, "electron_affinity_eV": 1.52, "ionisation_energy_hse06_eV": 7.52, "electron_affinity_hse06_eV": 1.25, "gap_at_face_eV": 3.98, "filled_surface_states_above_valence_top_eV": 1.23, "tensile_surface_stress_averaged_over_directions_N_per_m": -0.3, "outer_atoms_move_out_from_slab_middle_A": {"O": 0.03}}, "ground_state": {"method": "r²SCAN", "program": "dft", "energy_above_hull_meV_per_atom": 0, "magnetic_order": "none"}, "run_times": {"this_property": ["The learned potential PET-OMat, first guess at the structure, which DFT may not use (24 atoms): 14 s on 4 vCPUs (AMD EPYC).", "The learned potential PET-OMat, screening and relaxations of candidate slabs, 3 runs (at most 128 atoms): from 2.6 min (1 face) to 13 min (12 faces) on 16 vCPUs, summing to 19 min.", "r²SCAN relaxation in a fixed cell, 7 runs (cell with vacuum): from 19 s (72 atoms, 4 k-points, 3 steps) to 1.8 min (96 atoms, 4 k-points, 13 steps) on 16 vCPUs (AMD EPYC), summing to 6.4 min.", "r²SCAN single point, 7 runs (cell with vacuum): from 14 s (48 atoms, 6 k-points) to 77 s (120 atoms, 9 k-points) on 16 vCPUs (AMD EPYC), summing to 4.5 min.", "r²SCAN single point, 6 runs: from 17 s (24 atoms, 45 k-points) to 44 s (48 atoms, 4 k-points, cell with vacuum) on 4 vCPUs (AMD EPYC), summing to 2.8 min.", "r²SCAN single point with band energies, 3 runs (cell with vacuum): from 42 s (72 atoms, 9 k-points, bands at 10 k-points) to 3.3 min (120 atoms, 9 k-points, bands at 14 k-points) on 16 vCPUs (AMD EPYC), summing to 6.2 min.", "r²SCAN single point with band energies, 2 runs (24 atoms, bands at 1 k-point): 10 s (16 k-points) and 17 s (36 k-points) on 4 vCPUs (AMD EPYC).", "HSE06 single point with band energies (24 atoms, 16 k-points, bands at 1 k-point): 37 s on 16 vCPUs (AMD EPYC).", "HSE06 single point, 2 runs (48 atoms, cell with vacuum): 9.2 min (4 k-points) and 9.8 min (6 k-points) on 16 vCPUs (AMD EPYC).", "Together these used 15 vCPU-hours.", "These runs were for 4 cuts of its faces together."]}}